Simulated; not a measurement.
{"formula": "ZrO2", "space_group": "Pca2_1", "property": "a dopant's or impurity's charge states, levels and formation energy", "of": {"defect": "Sb on Zr's site"}, "series": ["Guests on Zr's site in ZrO2 (Pca2_1)", "Sb on Zr's site in different crystals"], "results": {"r²SCAN": {"method": {"name": "r²SCAN supercell at one k-point, searched from several starting structures in PBEsol, corrected for its size, and set against HSE06's band edges, with the energies of the states that are stable or nearly so from a larger supercell of 192 atoms", "program": "VASP 6.6.1 for the supercells and the alignment of the band edges, and our DFT code for the host's permittivities, gap in HSE06 and competing phases, with our own scripts for the search, the relaxations and the size correction", "known_error": "As it's run here, 16 levels of single donors were 0.12 eV from measured ones on average, or 39% of their mean depth. It gave no value for 4 more, which may be the harder ones. The tests of the method as it's run here weren't blind: the calculation, and our rules for which values count, were refined after results on those cases had been seen, though nothing was fitted to them. With earlier builds and no larger supercell, a blind test missed our pass mark on 20 donors, whose depths were 0.15 eV from measured ones on average (75% of the mean depth). Formation energies were checked only for 8 interstitial 3d metals in Si, and were 0.43 eV (16%) from measured ones on average, and mostly too low.", "formation_energies": "They are VASP's, all raised by 0.08 eV, which is our DFT code's difference from it on single points at a charge of +1, each with its own elements. That is because VASP's PAW files here are lighter."}, "values": {"host_band_gap_in_HSE06_eV": 5.5, "stable_charges": [1, -1], "transition_levels": [{"charges": "+1/-1", "above_valence_band_eV": 3.21, "below_conduction_band_eV": 2.29}], "formation_energy_with_fermi_level_at_valence_band_top_eV": {"+1": -2.14, "0": 1.33, "-1": 4.27}, "formation_energy_with_fermi_level_in_mid_gap_eV": 0.61, "growth_for_these_energies": {"favours_the_defect": "most", "chemical_potentials_from_elements_at_0_K_eV": {"Sb": -0.57, "Zr": -7.27}, "in_equilibrium_with": ["solid SbO₂ from the Materials Project"]}, "capture_of_a_carrier": {"charge_before": -1, "captures": "hole", "zero_phonon_line_eV": 2.94, "relaxation_energy_eV": 0.95, "mean_phonon_energy_meV": 63, "huang_rhys_factor": 15.1, "classical_barrier_to_nonradiative_capture_eV": 1.04, "emission_peak_if_radiative_eV": 1.98, "emission_width_at_300_K_eV": 0.63}}, "bader_charges": {"method": "Bader's partition of r²SCAN's density in our DFT code, on VASP's structures and spins, in units of e. They are usually much smaller than formal charges.", "by_the_cell's_charge": {"+1": {"guest": 3.06, "atom_that_it_replaces": 2.69, "nearest_neighbours": [{"element": "O", "count": 6, "mean_charge": -1.32, "in_the_perfect_crystal": -1.35}]}, "−1": {"guest": 2.08, "atom_that_it_replaces": 2.69, "nearest_neighbours": [{"element": "O", "count": 6, "mean_charge": -1.34, "in_the_perfect_crystal": -1.35}]}}}, "second_code": {"method": "Our DFT code repeated the stable states in r²SCAN as single points on VASP's structures and spins, with its own PAW files and its own energies of the elements. It then searched each for a lower electronic state, with the spin free and the atoms held. The structures, the band edges, any change in a larger supercell and any hydrogen-like estimate are taken from the first calculation, so those aren't checked.", "levels_above_valence_band": {"(+1/−1)": {"VASP_eV": 3.21, "dft_eV": 3.21, "difference_as_percent_of_the_gap": 0.1}}, "formation_energy_from_the_elements_in_mid_gap": {"VASP_eV": 7.23, "dft_eV": 7.3, "difference_as_percent": 1.1}, "search_by_charge": {"+1": "It found no state more than 0.05 eV lower.", "−1": "It found no state more than 0.05 eV lower."}}, "g0w0": {"method": "Our DFT code ran G₀W₀ from r²SCAN, without spin–orbit coupling, on the host's own cell, with a k-mesh of 3×3×3, and on the defect's closed shells, with the supercell's 96 sites and one k-point. A closed shell's quasiparticle gives the level with the atoms held, and our own code corrects that for the cell's size, taking its charge as a point. VASP's energy of the relaxation that follows is added where an electron leaves, and subtracted where one arrives. A level that takes several electrons at once is the mean of its steps. These levels weren't converged in the cell's size or checked against measurements, and a d or f level can depend strongly on the functional from which G₀W₀ starts.", "host's_gap_eV": 5.74, "levels": {"(+1/−1)": {"r²SCAN's_level_as_percent_of_HSE06's_gap": 58, "G₀W₀'s_level_above_its_valence_band_eV": 3.21, "as_percent_of_its_gap": 56, "steps": [{"from_charge": 1, "to_charge": 0, "G₀W₀'s_level_with_the_atoms_held_eV": 4.81, "r²SCAN's_relaxation_energy_eV": 1.21, "change_in_a_larger_supercell_eV": -0.01}, {"from_charge": -1, "to_charge": 0, "G₀W₀'s_level_with_the_atoms_held_eV": 1.89, "r²SCAN's_relaxation_energy_eV": 0.95, "change_in_a_larger_supercell_eV": -0.03}]}}}}, "HSE06": {"method": {"name": "HSE06 supercell at one k-point, with the atoms relaxed from where r²SCAN left them after a search in PBEsol, and corrected for its size, with r²SCAN's changes of energy in a larger supercell of 192 atoms", "program": "Our DFT code, after the semilocal runs in VASP 6.6.1, with our own scripts for the search, the relaxations and the size correction", "known_error": "As it's run here, 19 levels of single donors were 0.10 eV from measured ones on average, or 32% of their mean depth. It gave no value for 1 more, which may be the harder ones. The tests of the method as it's run here weren't blind: the calculation, and our rules for which values count, were refined after results on those cases had been seen, though nothing was fitted to them. With an earlier build of VASP, no larger supercell and the atoms held, a blind test missed our pass mark on 20 donors, whose depths were 0.13 eV from measured ones on average (59% of the mean depth)."}, "values": {"host_band_gap_eV": 5.53, "stable_charges": [1, -1], "transition_levels": [{"charges": "+1/-1", "above_valence_band_eV": 3.23, "below_conduction_band_eV": 2.3}]}}, "DD-RSH-CAM": {"method": {"name": "DD-RSH-CAM supercell at one k-point, with the atoms relaxed from where r²SCAN left them after a search in PBEsol, and corrected for its size, with r²SCAN's changes of energy in a larger supercell of 192 atoms", "program": "Our DFT code, after the semilocal runs in VASP 6.6.1, with our own scripts for the search, the relaxations and the size correction", "known_error": "As it's run here, 20 levels of single donors were 0.15 eV from measured ones on average, or 50% of their mean depth, and mostly too deep. The tests of the method as it's run here weren't blind: the calculation, and our rules for which values count, were refined after results on those cases had been seen, though nothing was fitted to them. With an earlier build of VASP, no larger supercell and the atoms held, a blind test missed our pass mark on 17 donors, whose depths were 0.19 eV from measured ones on average (79% of the mean depth)."}, "values": {"host_band_gap_eV": 6.48, "stable_charges": [1, -1], "transition_levels": [{"charges": "+1/-1", "above_valence_band_eV": 3.94, "below_conduction_band_eV": 2.54}]}}}, "agreement": "The functionals r²SCAN, HSE06 and DD-RSH-CAM agree that this defect can turn positive (a donor level) or negative (an acceptor level), and that it is stable at a charge of +1 and −1. A level counts here however deep it is, and needn't dope the crystal. The one level that can be compared is (+1/−1): r²SCAN, HSE06 and DD-RSH-CAM put it 58%, 58% and 61% of the way up their gaps, and differ by 3% of the gap. These results aren't independent: the hybrids start from r²SCAN's structures and spins, or from each other's, and try no other charge, and r²SCAN takes HSE06's band edges.", "formation_energy_from_the_elements_in_mid_gap": {"about": "The guest comes from its element at 0 K, and any atom that it replaces returns to its own, so no compound limits their chemical potentials. The Fermi level is in the middle of HSE06's gap, and each method has its own lowest charge there. The elements have r²SCAN's structures and magnetic orders in each method, but for weak moments and moves worth under 0.05 eV, and any change that r²SCAN found in a larger supercell is added in each. Unless it's noted otherwise, the r²SCAN and rev-vdW-DF2 values are VASP's, shifted by our DFT code's difference from it on single points in r²SCAN. The HSE06 value comes from the same code and supercells as its levels, with no dispersion forces. The rev-vdW-DF2 value comes from single points in VASP on r²SCAN's structures and spins, at each charge within 0.5 eV of the lowest in r²SCAN. HSE06's and rev-vdW-DF2's formation energies haven't been checked against measurements. HSE06's value rests on elemental Zr, and a hybrid is poorly suited to a metal with partly filled d bands.", "r²SCAN": {"program": "VASP, shifted towards our DFT code", "charge": 1, "energy_eV": 7.3}, "HSE06": {"program": "our DFT code", "charge": 1, "energy_eV": 7.25, "by_charge_with_fermi_level_at_valence_band_top_eV": {"+1": 4.49, "−1": 10.95}}, "rev-vdW-DF2": {"program": "VASP, shifted towards our DFT code", "charge": 1, "energy_eV": 7.25}, "agreement": {"on_the_sign": "they agree", "spread_eV": 0.05, "spread_as_percent_of_the_mean_size": 1}}, "explaining_quantities": {"about": "These are for the first supercell, and the charges that came out stable, except those whose energy is only an estimate. Each functional relaxes from the last one's structure, and stops once it's predicted to gain under 8 meV more (16 in r²SCAN, after its first step), so distances may be a few hundredths of an Å off its own minimum, or still the last one's. One k-point can split bonds that should be equal, by as much as 6% for a soft centre in a narrow gap, and so a splitting of that size doesn't show a real distortion. A guest's move off its site may be false too. Orbitals are Kohn–Sham ones at the supercell's one k-point, which misses the band edges, and count from that functional's own valence-band top with no correction for the cell's charge, so they aren't transition levels. The nearest atoms needn't all be bonded.", "host_band_edges_on_r²SCAN's_structure_with_the_mean_potentials_aligned": {"r²SCAN": {"valence_band_top_eV": 0.0, "conduction_band_bottom_eV": 4.39}, "HSE06": {"valence_band_top_eV": -0.73, "conduction_band_bottom_eV": 4.77}}, "host_static_permittivity_in_r²SCAN_principal_values": [21.9, 27.6, 28.1], "r²SCAN": {"moments_and_shares": "within VASP's atomic spheres", "nearest_atoms_of_the_replaced_atom_Å": {"O": [2.04, 2.13, 2.14, 2.16, 2.16, 2.26, 2.26]}, "by_charge": {"+1": {"nearest_atoms_Å": {"O": [1.96, 2.01, 2.01, 2.03, 2.03, 2.12, 2.48]}, "guest_off_its_site_Å": 0.14, "largest_move_of_a_host_atom_Å": 0.15, "the_cell's_moment_μB": 0, "highest_filled_orbital": {"eV": -0.1, "percent_on_the_guest": 0}, "lowest_empty_orbital": {"eV": 3.58, "percent_on_the_guest": 30}}, "-1": {"nearest_atoms_Å": {"O": [2.08, 2.1, 2.17, 2.3, 2.37, 2.52, 2.61]}, "guest_off_its_site_Å": 0.16, "largest_move_of_a_host_atom_Å": 0.26, "the_cell's_moment_μB": 0, "highest_filled_orbital": {"eV": 1.73, "percent_on_the_guest": 32}, "lowest_empty_orbital": {"eV": 4.46, "percent_on_the_guest": 0}}}}, "HSE06": {"moments_and_shares": "Hirshfeld's and Voronoi's, in our DFT code", "nearest_atoms_of_the_replaced_atom_Å": {"O": [2.04, 2.13, 2.13, 2.15, 2.16, 2.26, 2.29]}, "by_charge": {"+1": {"nearest_atoms_Å": {"O": [1.95, 1.98, 1.99, 2.0, 2.01, 2.1, 2.79]}, "guest_off_its_site_Å": 0.22, "largest_move_of_a_host_atom_Å": 0.29, "the_cell's_moment_μB": 0, "highest_filled_orbital": {"eV": -0.11, "percent_on_the_guest": 0}, "lowest_empty_orbital": {"eV": 5.02, "percent_on_the_guest": 22}}, "-1": {"nearest_atoms_Å": {"O": [2.08, 2.08, 2.16, 2.34, 2.39, 2.57, 2.67]}, "guest_off_its_site_Å": 0.19, "largest_move_of_a_host_atom_Å": 0.3, "the_cell's_moment_μB": 0, "highest_filled_orbital": {"eV": 1.87, "percent_on_the_guest": 30}, "lowest_empty_orbital": {"eV": 5.59, "percent_on_the_guest": 0}}}}, "DD-RSH-CAM": {"moments_and_shares": "Hirshfeld's and Voronoi's, in our DFT code", "nearest_atoms_of_the_replaced_atom_Å": {"O": [2.04, 2.12, 2.12, 2.13, 2.17, 2.26, 2.32]}, "by_charge": {"+1": {"nearest_atoms_Å": {"O": [1.94, 1.96, 1.98, 1.98, 2.01, 2.09, 2.87]}, "guest_off_its_site_Å": 0.22, "largest_move_of_a_host_atom_Å": 0.33, "the_cell's_moment_μB": 0, "highest_filled_orbital": {"eV": -0.11, "percent_on_the_guest": 0}, "lowest_empty_orbital": {"eV": 6.11, "percent_on_the_guest": 20}}, "-1": {"nearest_atoms_Å": {"O": [2.03, 2.06, 2.13, 2.38, 2.4, 2.58, 2.74]}, "guest_off_its_site_Å": 0.22, "largest_move_of_a_host_atom_Å": 0.32, "the_cell's_moment_μB": 0, "highest_filled_orbital": {"eV": 2.18, "percent_on_the_guest": 32}, "lowest_empty_orbital": {"eV": 6.54, "percent_on_the_guest": 0}}}}}, "structure": {"host": {"relaxed_in": "r²SCAN", "relaxed_by": "our DFT code", "cell": {"a": 5.286, "b": 5.072, "c": 5.097}, "sites": [["Zr", "4a", 0.0306, 0.2335, 0], ["O", "4a", 0.1342, 0.4323, 0.3583], ["O", "4a", 0.2294, 0.9637, 0.7512]], "starting_structure": "a calculated one from the Materials Project"}, "defect_in_r²SCAN": {"supercell_vectors_Å": [[10.572, 0.0, 0.0], [5.286, -10.144, 0.0], [5.286, 0.0, -10.195]], "the_16_nearest_atoms_from_the_guest_by_charge_Å": {"+1": [["O", -0.95, 1.54, -0.76], ["O", 0.43, 0.99, 1.7], ["O", -1.39, -0.96, 1.09], ["O", 1.64, 0.95, -0.74], ["O", 0.83, -1.31, -1.31], ["O", 1.17, -1.33, 1.16], ["O", -1.76, -1.07, -1.39], ["O", -2.2, 1.69, 1.76], ["Zr", 2.27, -0.01, 2.48], ["Zr", 2.21, -0.03, -2.64], ["Zr", -0.41, -2.41, 2.46], ["O", 0.45, 0.97, -3.35], ["Zr", 2.56, -2.43, -0.07], ["Zr", -0.46, -2.4, -2.64], ["O", -0.99, -3.42, -0.82], ["Zr", -2.76, -2.4, -0.12]], "-1": [["O", -0.86, 1.75, -0.74], ["O", 0.55, 0.89, 1.83], ["O", 1.82, 0.87, -0.8], ["O", -1.5, -1.19, 1.28], ["O", 1.28, -1.55, 1.26], ["O", 1.2, -1.69, -1.44], ["O", -1.74, -1.3, -1.44], ["O", -2.11, 1.55, 1.76], ["Zr", 2.32, -0.16, 2.5], ["O", 0.52, 0.85, -3.31], ["Zr", 2.3, -0.18, -2.62], ["Zr", -0.35, -2.5, 2.47], ["Zr", -0.34, -2.49, -2.59], ["Zr", -0.37, 2.59, 2.49], ["Zr", 2.62, -2.5, -0.09], ["O", -3.49, 0.84, -0.77]]}}}, "notes": {"on all the methods": ["Charges from +1 to −1 were calculated, in a supercell of 96 atoms whose images lie 10.6 Å apart. There, at one mean-value k-point, away from Γ, VASP relaxed 35 defect structures with PBEsol, and then, with r²SCAN, the best at each charge that the defect held. A relaxation stops, often at its first step in the second functional, once it is predicted to gain under 4 meV more in the first or 8 meV in the second (16 after its first step), and that gain is counted. One that runs out of steps may have up to 50 meV left. The size correction (after Kumagai and Oba) uses a static permittivity of 22 to 28 by axis. Of the structures in PBEsol, 12 began from random distortions, at charges of +1, 0 and −1. Where PBEsol left other forms near the best there, the lowest few were relaxed in r²SCAN too. Last, two in PBEsol began from the best structure of a nearby charge. That stage found no clearly lower state that is counted.", "Only the nearest neighbours are listed, so longer bonds may be left out.", "Every value leaves out spin–orbit coupling, which in r²SCAN hardly changes the host's gap.", "The host was relaxed with its symmetry kept. On a coarser k-mesh that both codes took, VASP's gap with the supercell's PAW files differs from our DFT code's in HSE06 by +0.004 eV (+0.1%), and in DD-RSH-CAM by +0.013 eV (+0.2%).", "DD-RSH-CAM's share of exact exchange comes from the electronic permittivity in r²SCAN, and wasn't made self-consistent. Fitted to the screening in the random-phase approximation on r²SCAN's bands, its inverse range is 1.49 Å⁻¹.", "The search can still miss a lower structure. In 91 settled defects of a random sample, twelve further random starting structures at each charge that they held lowered the least energy at some Fermi level by over 0.1 eV in 11, in r²SCAN's first supercell. The median of those falls was 0.4 eV (17% of the gap), and the largest 1.9 eV. Counting unstable charges too, 27 of 424 states fell by over 0.1 eV. This record's values include no such further random structures.", "To scale any error here, 0.1 eV is 1.8% of this crystal's gap in HSE06. The tests and other runs of ours that the methods' notes cite mostly used earlier builds of the programs."], "on r²SCAN": ["Aligned by the mean electrostatic potential, HSE06's valence-band top lies 0.73 eV below r²SCAN's, and its conduction-band bottom 0.38 eV above r²SCAN's, whose gap is 4.39 eV with the supercell's settings. Unless it is said below, a deep level stays put while those edges move, so its depth changes by that edge's shift.", "With r²SCAN, VASP also relaxed the states that are stable or nearly so in a larger supercell, of 192 atoms whose images lie 14.4 Å apart, and corrected them likewise. That changed their energies by 0.00 eV at +1, 0.00 eV at 0 and −0.03 eV at −1. The results include those changes, while the structures and the relaxation that follows a capture are the first cell's. Any other charge takes the change of the nearest one that was repeated. Counting from the valence-band top, the first cell alone gave (+1/−1) at 3.22 eV.", "The level (+1/−1) takes more than one electron at once (negative U), and there the charge 0 lies 0.27 eV higher.", "At a charge of +1, it has 6 O at 1.96 to 2.12 Å, where Zr had 7 O at 2.04 to 2.27 Å (of which 1 O is now 2.48 Å away). At a charge of −1, it has 6 O at 2.08 to 2.52 Å, where Zr had 7 O at 2.04 to 2.27 Å (of which 1 O is now 2.61 Å away).", "At a charge of −1 the defect can capture a hole from the valence-band top, which frees 2.94 eV. The atoms then move, by 1.8 amu^½ Å in mass-weighted distance, and give 0.95 eV to phonons, so the emission peaks at 1.98 eV. Of that relaxation, 0.29 eV is the correction for the cell's size, mostly for the ions' polarisation beyond it. The motion and its forces are only those within the cell. By the forces that set off that motion, the phonons' mean energy is 63 meV, and so the Huang–Rhys factor is 15. That makes the band 0.58 eV wide at half its height in the cold, and 0.63 eV at 300 K. The two states' parabolas cross 1.0 eV up, which is the classical barrier to capture without light. Any error in HSE06's gap passes into these energies. This capture is at the level (0/−1), 2.94 eV above the valence-band top and 2.56 eV below the conduction-band bottom. That isn't among the levels above, since the state at a charge of 0 misses being stable by 0.27 eV where it comes nearest. In that state, with one unpaired electron and 34% of the atoms' spin on one Sb, it has 6 O at 2.05 to 2.30 Å, where Zr had 7 O at 2.04 to 2.27 Å (of which 1 O is now 2.52 Å away). Stiff modes rule the phonons' mean energy, so the Huang–Rhys factor is a lower bound. The hole is taken from its band's edge, though by this method it first traps itself in this crystal, by 0.52 eV, which would lower the zero-phonon line by as much. In our tests of an earlier version of this method in GaN, emission peaks were 0.15 to 0.9 eV too low, or 4 to 26% of its gap.", "O₂ is taken as no richer than at 1000 K and 1 bar, and all else is at 0 K. With the Fermi level less than 2.14 eV above the valence-band top, or less than 1.23 eV below the conduction-band bottom, its energy is below zero, so it would form until it had pushed the Fermi level back.", "HSE06 often makes so wide a gap too narrow, by a few tenths of an eV or, in the widest, by over 2 eV, so levels may lie further from one edge or both than is given, and one just inside the true gap may be missed. The edges' error also passes into the formation energies of charged states, and of those with a shallow or localised carrier.", "The chemical potentials rest on energies at 0 K in r²SCAN, by our DFT code, of the elements, the host and any competing phases, each relaxed within its symmetry and searched for lower magnetic states in small cells. Those phases were picked from lists of known and predicted crystals by earlier calculations and learned potentials' estimates, so one may have been missed. Unmeasured cells that seem to be only the host with a little of the guest weren't counted.", "The formation energy depends only on the difference between the two chemical potentials, and other pairs may give the same."], "on HSE06": ["Our DFT code then relaxed the perfect cell and three of the defect's structures in HSE06, on the same lattice. The perfect cell's atoms moved by up to 0.02 Å, which gained 0.05 eV, and the defect's structures were given the same moves beforehand. The valence-band top and the gap of 5.53 eV are HSE06's by our DFT code for the crystal's own cell, whose atoms were relaxed likewise, but on a k-mesh and with its symmetry kept. That widened the gap by 0.03 eV.", "At each structure's end our DFT code searched for a lower electronic state, with the net spin free. The atoms were held in that search, so it can miss a state that is lower only once they have moved. For the states that count it found none more than 0.03 eV lower.", "With r²SCAN, VASP also relaxed the states that are stable or nearly so in a larger supercell, of 192 atoms whose images lie 14.4 Å apart, and corrected them likewise. That changed their energies by 0.00 eV at +1, 0.00 eV at 0 and −0.03 eV at −1. HSE06 wasn't run in that cell, and its energies at those charges are given the same changes. Any other charge takes the change of the nearest one that was repeated.", "As the Fermi level rises through the gap, the defect's charge goes from +1 to −1. (+1/−1) lies 3.23 eV above the valence-band top and 2.30 eV below the conduction-band bottom. It takes more than one electron at once (negative U), and there the charge 0 lies 0.41 eV higher.", "Counting from the valence-band top, the study from r²SCAN's energies, in HSE06's gap of 5.50 eV on r²SCAN's structure, has (+1/−1) at 3.21 eV.", "At a charge of +1, it has 6 O at 1.95 to 2.10 Å, where Zr had 7 O at 2.04 to 2.29 Å (of which 1 O is now 2.79 Å away). At a charge of −1, it has 5 O at 2.08 to 2.39 Å, where Zr had 7 O at 2.04 to 2.29 Å (of which 2 O are now 2.57 to 2.67 Å away).", "The defect's own relaxation in HSE06 gained 0.09 eV at +1, 0.02 eV at 0 and 0.03 eV at −1.", "The following capture's numbers are only for information, and aren't settled, since one of its two states isn't counted as stable. At a charge of −1 the defect can capture a hole from the valence-band top, which frees 2.82 eV. The atoms then move, by 2.0 amu^½ Å in mass-weighted distance, and give 1.13 eV to phonons, so the emission peaks at 1.69 eV. Of that relaxation, 0.30 eV is the correction for the cell's size, mostly for the ions' polarisation beyond it. The motion and its forces are only those within the cell. By the forces that set off that motion, the phonons' mean energy is 64 meV, and so the Huang–Rhys factor is 18. That makes the band 0.63 eV wide at half its height in the cold, and 0.69 eV at 300 K. The two states' parabolas cross 0.63 eV up, which is the classical barrier to capture without light. Any error in HSE06's gap passes into these energies. This capture is at the level (0/−1), 2.82 eV above the valence-band top and 2.71 eV below the conduction-band bottom. That isn't among the levels above, since the state at a charge of 0 misses being stable by 0.41 eV where it comes nearest. In that state, with one unpaired electron and 32% of the atoms' spin on one Sb, it has 6 O at 2.03 to 2.32 Å, where Zr had 7 O at 2.04 to 2.29 Å (of which 1 O is now 2.62 Å away).", "HSE06 often makes so wide a gap too narrow, by a few tenths of an eV or, in the widest, by over 2 eV, so levels may lie further from one edge or both than is given, and one just inside the true gap may be missed."], "on DD-RSH-CAM": ["Our DFT code then relaxed the perfect cell and three of the defect's structures in DD-RSH-CAM, on the same lattice. The perfect cell's atoms moved by up to 0.06 Å, which gained 0.20 eV, and the defect's structures were given the same moves beforehand. The valence-band top and the gap of 6.48 eV are DD-RSH-CAM's by our DFT code for the crystal's own cell, whose atoms were relaxed likewise, but on a k-mesh and with its symmetry kept. That widened the gap by 0.08 eV. DD-RSH-CAM's share of exact exchange falls from 100% at short range to 20% at long range, which is the inverse of the crystal's electronic permittivity, and is half way between at 0.3 Å. Where a band edge is made of d levels whose shell isn't full, DD-RSH-CAM's gap can be far too wide: by 1 to 3 eV in the monoxides from MnO to NiO (Liu et al., 2020, J. Phys.: Condens. Matter 32, 015502). In our tests it is 0.7 eV too wide in TiO₂, whose shell is empty, and in LiCoO₂, whose cobalt has no moment, it is 6.5 eV where HSE06 gives 4.2.", "At each structure's end our DFT code searched for a lower electronic state, with the net spin free. The atoms were held in that search, so it can miss a state that is lower only once they have moved. For the states that count it found none more than 0.03 eV lower.", "With r²SCAN, VASP also relaxed the states that are stable or nearly so in a larger supercell, of 192 atoms whose images lie 14.4 Å apart, and corrected them likewise. That changed their energies by 0.00 eV at +1, 0.00 eV at 0 and −0.03 eV at −1. DD-RSH-CAM wasn't run in that cell, and its energies at those charges are given the same changes. Any other charge takes the change of the nearest one that was repeated.", "As the Fermi level rises through the gap, the defect's charge goes from +1 to −1. (+1/−1) lies 3.94 eV above the valence-band top and 2.54 eV below the conduction-band bottom. It takes more than one electron at once (negative U), and there the charge 0 lies 0.50 eV higher.", "Counting from the valence-band top, the study from r²SCAN's energies, in HSE06's gap of 5.5 eV, has (+1/−1) at 3.21 eV. That puts (+1/−1) 2.29 eV below HSE06's conduction-band bottom.", "At a charge of +1, it has 6 O at 1.94 to 2.09 Å, where Zr had 7 O at 2.03 to 2.33 Å (of which 1 O is now 2.87 Å away). At a charge of −1, it has 5 O at 2.03 to 2.40 Å, where Zr had 7 O at 2.03 to 2.33 Å (of which 2 O are now 2.58 to 2.74 Å away).", "The defect's own relaxation in DD-RSH-CAM gained 0.15 eV at +1, 0.04 eV at 0 and 0.07 eV at −1.", "The following capture's numbers are only for information, and aren't settled, since one of its two states isn't counted as stable. At a charge of −1 the defect can capture a hole from the valence-band top, which frees 3.44 eV. The atoms then move, by 2.3 amu^½ Å in mass-weighted distance, and give 1.14 eV to phonons, so the emission peaks at 2.30 eV. Of that relaxation, 0.30 eV is the correction for the cell's size, mostly for the ions' polarisation beyond it. The motion and its forces are only those within the cell. By the forces that set off that motion, the phonons' mean energy is 63 meV, and so the Huang–Rhys factor is 18. That makes the band 0.63 eV wide at half its height in the cold, and 0.69 eV at 300 K. The two states' parabolas cross 1.2 eV up, which is the classical barrier to capture without light. Any error in DD-RSH-CAM's gap passes into these energies. This capture is at the level (0/−1), 3.44 eV above the valence-band top and 3.04 eV below the conduction-band bottom. That isn't among the levels above, since the state at a charge of 0 misses being stable by 0.50 eV where it comes nearest. In that state, with one unpaired electron and 59% of the atoms' spin on one Sb and two O, it has 6 O at 2.01 to 2.30 Å, where Zr had 7 O at 2.03 to 2.33 Å (of which 1 O is now 2.70 Å away)."]}, "run_times": ["HSE06 single point, with a search for lower states, in our DFT code (96 atoms): 512 s on 8 vCPUs (AMD EPYC).", "HSE06 relaxation, with a search for lower states, in our DFT code (96 atoms): 405 s on 8 vCPUs (AMD EPYC).", "HSE06 band edges of the host in our DFT code (12 atoms): 16 s on 16 vCPUs (AMD EPYC).", "HSE06 relaxation of the host's own cell in our DFT code (12 atoms): 37 s on 8 vCPUs (AMD EPYC).", "HSE06 band edges of the host in our DFT code (12 atoms): 73 s on 8 vCPUs (Intel Xeon).", "HSE06 relaxation, with a search for lower states, in our DFT code, 3 runs (96 atoms): 19 to 31 s each on one H200.", "DD-RSH-CAM single point, with a search for lower states, in our DFT code (96 atoms): 825 s on 8 vCPUs (AMD EPYC).", "DD-RSH-CAM relaxation, with a search for lower states, in our DFT code (96 atoms): 855 s on 8 vCPUs (AMD EPYC).", "DD-RSH-CAM band edges of the host in our DFT code (12 atoms): 26 s on 16 vCPUs (AMD EPYC).", "DD-RSH-CAM relaxation of the host's own cell in our DFT code (12 atoms): 79 s on 8 vCPUs (AMD EPYC).", "DD-RSH-CAM band edges of the host in our DFT code (12 atoms): 36 s on 8 vCPUs (AMD EPYC).", "DD-RSH-CAM relaxation, with a search for lower states, in our DFT code, 3 runs (96 atoms): 31 to 49 s each on one H200.", "HSE06 single point, with a search for lower states, in our DFT code (96 atoms): 16 s on one H200.", "DD-RSH-CAM single point, with a search for lower states, in our DFT code (96 atoms): 25 s on one H200.", "HSE06 single point of a reference in our DFT code, 2 runs (2 atoms): 36 to 41 s each on 8 vCPUs (AMD EPYC).", "r²SCAN single point, with a search for lower states, in our DFT code, 3 runs (96 atoms): 51 to 106 s each on 8 vCPUs (AMD EPYC).", "r²SCAN single point of a reference in our DFT code, 2 runs (2 atoms): 5 to 8 s each on 8 vCPUs (AMD EPYC).", "G₀W₀ of the host in our DFT code (12 atoms): 18 s on 16 vCPUs (AMD EPYC).", "G₀W₀ of a doped supercell in our DFT code, 2 runs (96 atoms): 76 to 79 s each on 16 vCPUs (AMD EPYC)."]}